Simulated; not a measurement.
{"formula": "TlV5S8", "space_group": "Cm", "property": "effective masses", "method": {"name": "r²SCAN without spin–orbit coupling or phonons, as the bare bands' conductivity masses, averaged over each edge's carriers at 300 K", "program": "The DFT code and BoltzTraP2 26.3.1"}, "notes": ["A carrier's mass is the harmonic mean over directions.", "The distance to the next band is the least at one k-point, among the states within 0.1 eV of the edge.", "A density-of-states mass is that of one band with both spins which would hold as many carriers.", "The moments are held in their order, which a real crystal may have lost at 300 K. Another order, even of nearly the same energy, can halve or double a heavy mass.", "Coordinates of k are in the reciprocal axes of the conventional cell.", "The remaining notes are on the crystal's structure and ground state.", "r²SCAN can choose the wrong magnetic order, or give one to a crystal that really has none."], "caution": "Some of these results are doubtful; see the notes after them.", "structure": {"cell": {"a": 17.69, "b": 3.495, "c": 8.598, "beta": 105.21}, "sites": [["Tl", "2a", 0, 0, 0], ["V", "2a", 0.1534, 0, 0.4715], ["V", "2a", 0.2067, 0, 0.8414], ["V", "2a", 0.4902, 0, 0.4981], ["V", "2a", 0.7841, 0, 0.1401], ["V", "2a", 0.8462, 0, 0.5097], ["S", "2a", 0.0718, 0, 0.6522], ["S", "2a", 0.2595, 0, 0.3322], ["S", "2a", 0.3328, 0, 0.0032], ["S", "2a", 0.4116, 0, 0.6785], ["S", "2a", 0.58, 0, 0.3169], ["S", "2a", 0.6586, 0, 0.9797], ["S", "2a", 0.7372, 0, 0.6525], ["S", "2a", 0.9214, 0, 0.3272]], "relaxed_in": "r²SCAN", "starting_structure": "a calculated one from the Materials Project"}, "values": {"electron_mass_mₑ": 5.7, "electron_masses_by_direction_mₑ": {"at 18° from the normal to the ab plane": 3.6, "at 18° from a": 5.6, "along b": 13}, "electron_density_of_states_mass_mₑ": 4.9, "effective_density_of_conduction_states_at_300_K_per_cm3": 2.7e+20, "conduction_bottom_at": "near k = (0.95, 0.13, −0.02)", "distance_to_the_next_conduction_band_of_its_spin_eV": 0.03, "distance_to_the_conduction_bottom_of_the_other_spin_eV": 0.14, "hole_mass_mₑ": 1.5, "hole_masses_by_direction_mₑ": {"along b": 1.2, "at 22° from [101]": 1.4, "at 18° from [10−1]": 2.0}, "hole_density_of_states_mass_mₑ": 1.3, "effective_density_of_valence_states_at_300_K_per_cm3": 3.5e+19, "valence_top_at": "near k = (0.82, 0, 0.22)", "distance_to_the_next_valence_band_of_its_spin_eV": 0.31, "distance_to_the_valence_top_of_the_other_spin_eV": 0.12}, "ground_state": {"method": "r²SCAN", "program": "dft", "energy_above_hull_meV_per_atom": 0, "magnetic_order": "ferrimagnetic"}, "notes_on_the_results": {"notes": ["HSE06 puts the conduction bottom at zone-boundary point k = (1, 0, 0), so the electrons' masses may differ from these.", "HSE06 puts the valence top at zone-boundary point k = (0, 0, 0.5), so the holes' masses may differ from these.", "The gap of these bands, 0.29 eV, is well under HSE06's, 1.40, but HSE06 can overstate the gaps of such compounds, so either may be the nearer.", "The real crystal may be a metal, without these band edges.", "The remaining notes are on the crystal's structure and ground state.", "The crystal's relaxation began in space group C2/m with 14 atoms in the primitive cell, and didn't keep that symmetry.", "Against the structure on which the magnetic orders were first compared, the lowest one's relaxation shifts atoms by up to 0.13 Å.", "Calculated moments can open a gap as narrow as this crystal's in one that is really a metal, as r²SCAN's do in TaSe₂, though a real gap may also be wider."], "on_the_method": {"known_error": "We have no test on magnets or on bands as narrow as its electrons', whose masses depend strongly on the functional, and whose real carriers often hop as small polarons."}}, "run_times": {"this_property": ["r²SCAN single point with band energies, 6 runs (14 atoms, 192 k-points, spin-polarised): from 20 s (bands at 2 k-points) to 57 s (bands at 320 k-points) on 16 vCPUs (AMD EPYC), summing to 3.9 min.", "BoltzTraP2, band interpolation and Boltzmann transport (14 atoms, 10 bands, 563 irreducible k-points): 8 s on 4 vCPUs (AMD EPYC).", "Together these used 63 vCPU-minutes."]}}